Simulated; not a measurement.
{"material": "amorphous La₂O₃", "nominal_atomic_percent": {"La": 40.0, "O": 60.0}, "how_its_cells_were_made": "The learned potential PET-MAD-S 1.6 cooled 6 melts of about 100 atoms (starting temperature 3900 to 4300 K) at 85 to 280 K/ps, with its pressure corrected to DFT's, to 45% of their starting temperature, and then to 300 K in a few ps. VASP, in r²SCAN+rVV10 without spin, then relaxed each glass's atoms and volume at 0 K. Springs kept the hot anions from pairing. So fast a quench leaves more disorder than a real glass has, and the composition may really crystallise or unmix.", "cell": "Number 1 of 6. One cell's values scatter about the glass's.", "atoms_in_the_cell": {"La": 40, "O": 60}, "structure": {"method": "A learned potential's quench, last relaxed in r²SCAN+rVV10 by our DFT code.", "cubic_cell_side_angstrom": 12.246, "positions_angstrom": {"La": [[5.09, 10.81, 1.64], [2.18, 8.04, 1.1], [8.58, 11.01, 1.14], [7.47, 0.86, 10.43], [10.32, 7.3, 7.39], [1.58, 4.44, 8.36], [0.41, 4.74, 11.59], [4.35, 4.17, 6.14], [5.92, 0.78, 5.2], [4.47, 4.97, 2.57], [11.42, 8.62, 3.33], [2.12, 11.03, 3.66], [3.52, 10.42, 10.52], [10.33, 1.96, 0.39], [7.55, 5.66, 5.44], [9.82, 10.38, 9.8], [8.11, 7.44, 2.63], [1.8, 1.88, 1.2], [5.38, 1.75, 0.75], [0.61, 1.06, 9.62], [3.29, 10.73, 7.08], [5.83, 7.69, 11.96], [8.74, 10.44, 5.16], [1.74, 2.22, 5.02], [6.53, 9.95, 8.1], [6.56, 4.22, 8.63], [0.81, 7.94, 9.74], [10.18, 4.07, 8.94], [5.48, 8.6, 4.74], [11.99, 10.47, 6.95], [11.1, 4.73, 3.24], [12.08, 10.94, 0.26], [4.08, 1.68, 8.75], [7.75, 4.41, 11.96], [10.8, 0.95, 3.88], [7.73, 2.82, 3.06], [4.2, 7.08, 8.45], [10.2, 7.25, 11.94], [3.92, 4.54, 11.13], [1.42, 7.38, 5.54]], "O": [[2.4, 12.13, 8.83], [0.35, 6.95, 12.05], [1.63, 9.82, 5.57], [3.55, 3.33, 0.94], [3.4, 0.14, 5.33], [1.38, 7.32, 3.21], [0.13, 3.67, 1.28], [5.01, 11.52, 8.66], [10.41, 8.07, 9.72], [10.09, 9.62, 12.24], [8.43, 0.65, 4.5], [4.18, 4.29, 8.73], [5.51, 8.68, 9.84], [11.75, 11.29, 9.14], [11.94, 2.76, 8.49], [4.1, 9.26, 0.21], [10.28, 4.59, 11.42], [8.78, 5.05, 3.56], [11.35, 6.99, 5.15], [1.44, 9.62, 11.41], [9.22, 9.56, 3.04], [5.79, 5.88, 7.0], [1.96, 3.11, 10.44], [6.08, 5.52, 10.59], [5.69, 2.28, 7.23], [1.06, 0.82, 3.19], [6.51, 11.85, 12.21], [7.97, 2.13, 0.51], [3.1, 3.79, 4.16], [7.99, 6.68, 0.34], [2.73, 9.04, 8.86], [3.44, 0.15, 0.83], [7.82, 8.09, 5.15], [11.86, 3.03, 4.7], [4.63, 8.77, 6.84], [0.76, 9.87, 2.06], [8.75, 5.3, 7.54], [5.42, 2.42, 10.64], [6.28, 3.68, 4.72], [11.85, 5.71, 8.87], [10.43, 6.98, 2.09], [3.99, 6.35, 0.65], [6.39, 10.78, 5.72], [5.89, 0.84, 2.88], [9.99, 2.74, 2.54], [3.96, 9.66, 3.31], [2.39, 6.13, 10.0], [2.7, 5.94, 6.79], [2.61, 2.69, 7.11], [0.17, 8.29, 7.44], [8.23, 3.11, 9.88], [9.79, 9.65, 7.22], [11.11, 11.02, 4.9], [6.25, 3.99, 1.5], [5.87, 6.58, 3.67], [6.81, 9.16, 1.51], [9.5, 0.04, 11.32], [0.23, 0.95, 11.93], [7.98, 11.41, 8.96], [10.51, 12.24, 1.74]]}}, "density": {"method": "The volume that VASP's r²SCAN+rVV10 gave after the learned potential's quench.", "known_error": "It was 4% from the measured density (root mean square) in 45 oxide glasses and dense films.", "g_per_cm3": 5.89}, "thermal_conductivity": {"method": "Calculated by the harmonic theory of Allen and Feldman, in r²SCAN+rVV10 without spin, by our plane-wave PAW DFT code. That relaxed the cell's atoms again at its volume, to 0.003 eV/Å, and found its force constants by perturbation theory, at 500 eV and Γ. They were interpolated to 4×4×4 wavevectors, with the long-ranged forces of the Born charges. A mode's diffusivity sums its couplings to the others by the heat flux, and we gave that sum's delta function a Gaussian's standard deviation of 0.75 meV, which is four spacings of the lower half of the modes. The modes have Bose–Einstein statistics, and the structure is frozen at every temperature. Anharmonicity, the long free paths of sound waves, any electrons' heat and a film's interfaces are left out.", "known_error": "It usually reads low, and it failed its check on films. For about 55 bulk oxide glasses at room temperature, it gave a median 0.8 of the measured value, and 0.65 to 1.1 for eight in ten. About a quarter of those were measured as diffusivities, which we multiplied by our own heat capacities. For 19 oxide and nitride films the median was 0.8 too, but that range was 0.5 to 1.6, and it predicted the changes between one laboratory's films no better than assuming none. In–Zn and In–Ga–Zn oxides read 0.45 to 0.75, and no oxide of Hf or Zr could be checked. Other temperatures are nearly unchecked, and the cold values can be much lower still, as Si₃N₄'s was at 100 K.", "cautions": ["Some of these results are doubtful; see the notes after them."], "at_300_k_w_per_m_k": 0.686, "along_x_y_and_z_at_300_k_w_per_m_k": [0.713, 0.686, 0.661], "by_temperature_w_per_m_k": {"100 K": 0.427, "150 K": 0.544, "200 K": 0.615, "250 K": 0.658, "300 K": 0.686, "400 K": 0.718, "500 K": 0.735, "600 K": 0.744}, "notes_on_the_results": {"cautions": ["In this cell, some interpolated modes away from Γ are imaginary, and are left out."]}}, "dielectric_response": {"method": "Perturbation theory in r²SCAN+rVV10 by our DFT code, on a shifted 2×2×2 mesh, with the ions' part from the harmonic modes at Γ. One soft mode can dominate that part in a cell.", "known_error": "These weren't themselves checked against measurements. In 356 oxide cells both constants were a median 2% above those of a method in VASP, whose static constant erred by about 25% against measured oxides. That one was 1.6 to 1.8 times too high for five of nine films with much La or Zr, and only 0.4 to 0.6 of the four highest measured constants, those of Nb₂O₅, SrTa₂O₆, LaLuO₃ and a bismuth borate.", "electronic_dielectric_constant": 4.13, "static_dielectric_constant": 24.9, "mean_born_charges_e": {"La": 3.98, "O": -2.65}}, "notes_on_the_results": {"remarks": ["2 of the 6 melts showed Bragg peaks at first, and ended amorphous only when cooled again, faster."]}, "run_times": ["r²SCAN+rVV10 relaxation, perturbation theory with a field and Allen–Feldman sums in our DFT code (100 atoms): 885 s on 16 vCPUs (AMD EPYC)."]}